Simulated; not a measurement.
{"formula": "C5H6BrNO4S", "space_group": "P2_1/c", "property": "spin–orbit splittings at the band edges", "method": {"name": "r²SCAN with spin–orbit coupling", "program": "dft", "known_error": "In our tests on 11 semiconductors with no atom heavier than tellurium, r²SCAN's split-off energies were typically 5% under the measured ones (in Carrier and Wei, arXiv:cond-mat/0403409), while its gaps are usually too narrow, and its spin splittings have had only one test against measurement (Sakano et al., arXiv:1205.3005)."}, "notes": ["The bands, and so the gap, were made self-consistent with spin–orbit coupling, with no atom moved.", "The crystal has an inversion, which with time reversal keeps every level twofold, so no band's spins are split.", "Coordinates of k are in the reciprocal axes of the conventional cell.", "The remaining notes are on the crystal's structure and ground state.", "In a crystal of molecules, the gap in r²SCAN+rVV10 was typically 35 to 45% narrower than by G₀W₀ in our tests."], "values": {"r²SCAN_gap_without_the_coupling_eV": 3.16, "r²SCAN_gap_with_the_coupling_eV": 3.15, "valence_top_at": "near k = (0.48, 0, −0.15)", "conduction_bottom_at": "zone-boundary point k = (0.5, 0.5, −0.5)", "valence_spin_splitting_meV": 0, "valence_spin_splitting_coefficient_α_eV_Å": 0, "conduction_spin_splitting_meV": 0, "conduction_spin_splitting_coefficient_α_eV_Å": 0}, "structure": {"cell": {"a": 4.971, "b": 17.816, "c": 9.99, "beta": 114.61}, "sites": [["C", "4e", 0.0188, 0.1, 0.2484], ["C", "4e", 0.0279, 0.2185, 0.3842], ["C", "4e", 0.1467, 0.0281, 0.229], ["C", "4e", 0.1523, 0.1393, 0.3953], ["C", "4e", 0.2059, 0.6376, 0.3528], ["H", "4e", 0.008, 0.0015, 0.1249], ["H", "4e", 0.0419, 0.7323, 0.0288], ["H", "4e", 0.1771, 0.5108, 0.8188], ["H", "4e", 0.1878, 0.2409, 0.8801], ["H", "4e", 0.3666, 0.0385, 0.2324], ["H", "4e", 0.3927, 0.1398, 0.4421], ["O", "4e", 0.1781, 0.5733, 0.0335], ["O", "4e", 0.2529, 0.7152, 0.8774], ["O", "4e", 0.2729, 0.0865, 0.6291], ["O", "4e", 0.4371, 0.2185, 0.2233], ["N", "4e", 0.0764, 0.0953, 0.5069], ["S", "4e", 0.2853, 0.7236, 0.2903], ["Br", "4e", 0.4315, 0.6124, 0.5492]], "relaxed_in": "r²SCAN+rVV10", "starting_structure": "a measured one from the Crystallography Open Database"}, "ground_state": {"method": "r²SCAN+rVV10", "program": "dft", "energy_above_hull_meV_per_atom": 467, "magnetic_order": "none"}, "notes_on_the_results": {"notes": ["Without the coupling, neither edge is a threefold level that lies clear of the other bands, so no split-off energy is given.", "The remaining notes are on the crystal's structure and ground state.", "Its volume ends 5% smaller than in the measured structure from which it began. The calculation leaves out thermal and zero-point expansion."]}, "run_times": {"this_property": ["r²SCAN single point, 2 runs (72 atoms): 16 s (12 k-points) and 36 s (56 k-points) on 16 vCPUs (Intel Xeon).", "r²SCAN single point with band energies, 3 runs (72 atoms, 12 k-points): from 34 s (bands at 27 k-points) to 41 s (bands at 39 k-points) on 16 vCPUs (Intel Xeon), summing to 1.9 min.", "r²SCAN+SOC single point with band energies (72 atoms, 12 k-points, with a search for the band edges over many further k-points): 60 s on 16 vCPUs (Intel Xeon).", "Together these used 60 vCPU-minutes."]}}